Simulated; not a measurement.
{"formula": "LiClO4", "space_group": "Pnma", "property": "relaxed structure and ground state", "method": {"name": "PBEsol", "program": "dft", "in_general": "The crystal is relaxed with density functional theory in a plane-wave PAW code, using PBEsol, a GGA functional, with spin. DFT starts from a learned potential's guess (PET-MAD or PET-OMat) where that lies near the starting structure, and from the starting structure too where the guess goes far. A few collinear magnetic orders are tried wherever a moment survives, and the relaxation keeps the starting symmetry unless such an order lowers it. All this is at 0 K, for perfectly ordered crystals, without zero-point energy, spin–orbit coupling, a Hubbard U or long-range dispersion forces."}, "values": {"volume_Å3_per_atom": 12.02, "density_g_per_cm3": 2.45, "formation_energy_eV_per_atom": -0.687, "band_gap_eV": 6.02, "least_direct_gap_eV": 6.05, "magnetic_order": "none"}, "structure": {"cell": {"a": 8.656, "b": 6.854, "c": 4.863}, "sites": [["Li", "4a", 0, 0, 0], ["Cl", "4c", 0.1819, 0.25, 0.4623], ["O", "4c", 0.1279, 0.25, 0.745], ["O", "4c", 0.3513, 0.25, 0.4565], ["O", "8d", 0.1284, 0.0756, 0.3247]], "relaxed_in": "PBEsol", "starting_structure": "a measured one from the Crystallography Open Database", "before_relaxation": {"space_group": "Pnma", "cell": {"a": 8.657, "b": 6.913, "c": 4.832}, "sites": [["Li", "4a", 0, 0, 0], ["Cl", "4c", 0.1826, 0.25, 0.4581], ["O", "4c", 0.129, 0.25, 0.7395], ["O", "4c", 0.3499, 0.25, 0.4533], ["O", "8d", 0.1291, 0.0793, 0.3211]]}}, "measured": ["Measured at an unlisted temperature: a = 8.657 Å, b = 6.913 Å and c = 4.832 Å (Wickleder, Zeitschrift für anorganische und allgemeine Chemie 629, 1466, 2003; COD 1536552). The relaxed volume is 0.2% smaller. In the measured cell, the relaxed fractional coordinates put every atom within 0.04 Å of its measured place."], "notes_on_the_results": {"notes": ["Relaxed LiClO₄: space group Pnma, 24 atoms in the primitive cell, 12.02 Å³ per atom, 2.45 g/cm³", "Neighbours: Li has 6 O (2 at 2.00, 2 at 2.15 and 2 at 2.39 Å) [LiO₆ octahedron, uneven bonds, angles 76 to 104°]. Cl has 4 O (3 at 1.45 and 1 at 1.47 Å). O1 has 1 Cl at 1.45 Å and 2 Li at 2.39 Å. O2 has 1 Cl at 1.47 Å and 2 Li at 2.15 Å. O3 has 1 Cl at 1.45 Å and 1 Li at 2.00 Å. The shortest Li–Li distance is 3.43 Å.", "Formation energy: −0.687 eV per atom, from bcc Li (space group Im-3m), Cl₂ molecules and O₂ molecules.", "Magnetism: no moments survive from a start with parallel spins.", "Band gap (PBEsol): 6.02 eV, indirect, from the zone-boundary point k = (0, 0.5, 0) to Γ. The least direct gap is 6.05 eV, at Γ. Here k is in the reciprocal axes of the conventional cell."]}, "run_times": {"this_calculation": ["The learned potential PET-MAD, first guess at the structure, which DFT may not use (24 atoms): 15 s on 4 vCPUs (AMD EPYC).", "PBEsol single point, 2 runs (24 atoms): 19 s (36 k-points, spin-polarised) and 26 s (144 k-points) on 4 vCPUs (Intel Xeon).", "PBEsol relaxation (24 atoms, 36 k-points, 7 steps): 22 s on 4 vCPUs (Intel Xeon).", "PBEsol single point with band energies (24 atoms, 36 k-points, bands at 69 k-points): 16 s on 16 vCPUs (Intel Xeon).", "PBEsol single point with band energies (24 atoms, 36 k-points, bands at 16 k-points): 12 s on 4 vCPUs (Intel Xeon).", "Together these used 11 vCPU-minutes."]}}